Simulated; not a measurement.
{"formula": "RbTi2(PO4)3", "space_group": "R-3c", "property": "the elastic constants, and the bulk, shear and Young's moduli, in a hybrid", "method": {"name": "small strains in a hybrid, starting from the crystal as relaxed in r²SCANh", "program": "dft", "run_in": "r²SCANh", "as_run": ["The DFT code strained the relaxed crystal in r²SCANh. Its stresses are corrected for a coarse k-mesh by runs of r²SCAN."], "in_general": "The crystal is strained slightly along each independent direction, in the hybrid that relaxed it and its own magnetic order. Each cell's atoms are relaxed on a coarse k-mesh, and r²SCAN's change of stress on a fine one corrects for that, except in a magnetic or correlated insulator, or where a strain nearly closes r²SCAN's gap. The moduli are Hill's means at 0 K. The DFT code relaxes the crystal and each strained cell's atoms, and gives the stresses. Our own scripts combine them and fit the constants."}, "notes": ["The DFT code strained the relaxed crystal in r²SCANh. Its stresses are corrected for a coarse k-mesh by runs of r²SCAN."], "values": {"bulk_modulus_in_GPa": 133, "shear_modulus_in_GPa": 64, "Young's_modulus_in_GPa": 166}, "structure": {"cell": {"a": 8.31, "c": 23.588}, "sites": [["Rb", "6b", 0, 0, 0], ["Ti", "12c", 0, 0, 0.1512], ["P", "18e", 0.2796, 0, 0.25], ["O", "36f", 0.0312, 0.2009, 0.8979], ["O", "36f", 0.0654, 0.2119, 0.1995]], "relaxed_in": "r²SCANh", "starting_structure": "a measured one from the Crystallography Open Database"}, "notes_on_the_results": {"notes": ["Elastic constants in GPa (atoms relaxed under strains of about 1%, x along a and y in the plane of a and b): C₁₁ = 185, C₁₂ = 76.2, C₁₃ = 114, C₃₃ = 250, C₄₄ = 89.2, C₁₄ = −12.1.", "A polycrystal, by Hill's mean: bulk modulus 133 GPa, shear modulus 64.5 GPa, Young's modulus 166 GPa, Poisson's ratio 0.29.", "Held at r²SCANh's lattice and not its own, and with its atoms relaxed, r²SCAN gives a bulk modulus of 131 GPa and a shear modulus of 62.1 GPa."]}, "run_times": {"this_calculation": ["r²SCAN relaxation in a fixed cell for the elastic constants, 5 runs (36 atoms, 50 k-points): from 15 s to 45 s (both of those: 7 steps) on 16 vCPUs, summing to 2.2 min.", "r²SCANh relaxation in a fixed cell for the elastic constants, 4 runs (36 atoms, 2×2×2 k-mesh): from 15 s (3 steps) to 55 s (4 steps) on 16 vCPUs, summing to 2.6 min.", "r²SCAN single point for the elastic constants, 4 runs (36 atoms, 2×2×2 k-mesh): 20 s each on 4 vCPUs (AMD EPYC), summing to 80 s.", "r²SCAN single point for the elastic constants, 4 runs (36 atoms, 50 k-points): 7 to 13 s each on 16 vCPUs (AMD EPYC), summing to 36 s.", "Together these used 93 vCPU-minutes."]}}